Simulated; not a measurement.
{"material": "amorphous SiO₂/largely crystalline HfO₂ with an oxide layer of 75% W and 25% Pb", "family": "dipole layers between amorphous silica and largely crystalline hafnia", "design": {"dopant": "Pb", "codopant": "W", "share": 75}, "added_cations_1e14_per_cm2": {"Pb": 1.81, "W": 5.44}, "method": "Learned potentials made this structure. NEP89 quenched the two films, and PET-MAD relaxed them, and then, with every mass set to 25 u, melted the middle of the stack at 5000 K, held it at 3200 K for 4.5 ps, cooled it to 1400 K in 9 ps and then to 100 K, and relaxed it. r²SCAN at 500 eV (PAW, Γ point, dipole correction) then relaxed it for up to 12 steps, towards 0.12 eV/Å. Atoms tagged 0 stayed where the potentials put them, and those tagged 2 moved as one body. The undoped stacks' and crystalline oxides' values were calculated beforehand in the DFT code, with the same PAW files. A threshold shift is the vacuum step of a blank, which is the same stack with a layer of HfO₂, less this stack's.", "check_against_measurements": "This method missed its check: for six elements, differences between mean shifts were 0.32 V off, where 0.25 was allowed and predicting no change gives 0.44. That supports a large change's direction, and not its size. The other quantities are unchecked. No measured shift was compared for Pb. No measured shift was compared for W.", "limits": "There is no silicon channel, gate metal or fixed charge, and the layer was put at the interface by hand. The potentials have no explicit long-range electrostatics. PET-MAD's energies favour large dipoles more than r²SCAN's do, so it probably exaggerates differences between layers. The slab's free faces can set its gap. The melt's height is fixed by an assumed volume for each oxide, which the added thickness mostly repeats.", "note": "This is one small glass. Its step scatters from glass to glass by 0.6 to 1.2 V, depending on the layer, so only the mean of many is a prediction. A state's shares are as the DFT code divides it among the atoms, and another division would give other shares.", "zero_of_the_shifts": "The blank only adds HfO₂ to HfO₂, which should shift nothing, yet its vacuum step lies 0.26 ± 0.05 V from that of the stack with no layer, for an unknown cause. So the zero of these shifts is unsure by about that much, and those from the blank were mostly more negative than the measured ones.", "threshold_shift_of_all_cells_V": {"mean": -0.523, "standard_error": 0.065, "cells": 128, "mean_from_the_stack_with_no_layer": -0.258}, "r2SCAN": {"vacuum_step_hafnia_less_silica_eV": -1.712, "slab_gap_eV": 2.875, "highest_filled_state_shares": {"O": 0.76, "Si": 0.03, "Hf": 0.0, "W": 0.02, "Pb": 0.19}, "lowest_empty_state_shares": {"O": 0.39, "Si": 0.0, "Hf": 0.03, "W": 0.58, "Pb": 0.0}, "threshold_shift_V": 0.104, "largest_force_left_eV_per_angstrom": 0.167, "dopants": {"Pb": {"effective_coordination_number": 3.15, "oxygen_bond_angstrom": 2.341, "share_of_its_oxygens_on_Si": 0.29, "share_of_its_oxygens_on_Hf": 0.29}, "W": {"effective_coordination_number": 4.13, "oxygen_bond_angstrom": 1.81, "share_of_its_oxygens_on_Si": 0.09, "share_of_its_oxygens_on_Hf": 0.35}}, "Si_O_Si_bridges": 46, "oxygens_on_one_Si": 4, "O_O_bonds": 0}, "structure_from_the_learned_potentials": {"cell_angstrom": [10.5, 10.5, 30.0], "elements": "O O O Si O Si O Si O O O Si Si O Si O Si O O Si O O O Si Si O O O Si Si O Si O Si O Si O Si O Si O O Si O Si O O O O Si O O O O O O O O O O Si O Si O Si O O O O O Si O Hf Hf O Hf O O O O O O Hf O Hf Hf O Hf O Hf O O O O O Hf Hf Hf O O Hf O Hf O O O O Hf Hf O O O Hf O O O Hf O O Hf O O O Hf O O O O O O Hf O Hf O O O Hf O O Hf O O Hf O O O O W O O W O Pb O O W O O Pb O O W O O O O O W O O O W", "tags": "1110100110100011111010010000001110010101011001001011010100111100100011102221121221221211112211121112121211212121221211222122212121112122121212211111111111111111111111111111", "positions_angstrom": [[1.57, 5.413, 12.028], [2.182, 3.389, 10.214], [4.501, 0.328, 9.574], [3.048, 6.274, 8.271], [5.687, 6.207, 9.896], [3.704, 4.766, 5.806], [3.866, 1.414, 7.316], [5.354, 9.904, 10.591], [1.807, 10.416, 12.472], [5.513, 8.206, 5.191], [6.798, 5.206, 11.878], [8.765, 9.824, 6.124], [5.03, 0.634, 8.133], [2.208, 0.648, 5.367], [2.614, 9.401, 11.567], [6.501, 0.318, 11.225], [5.64, 7.418, 8.817], [8.815, 9.786, 11.477], [8.453, 1.351, 9.651], [8.962, 6.721, 6.315], [4.119, 4.734, 11.462], [8.94, 5.704, 7.594], [10.147, 10.12, 5.279], [1.289, 6.937, 12.563], [7.987, 1.631, 8.11], [7.657, 6.452, 5.344], [0.04, 3.918, 8.752], [5.44, 9.821, 7.241], [5.764, 9.775, 5.634], [8.961, 4.293, 8.391], [4.252, 9.514, 11.667], [8.053, 0.716, 11.103], [0.811, 1.221, 9.167], [3.611, 1.467, 5.716], [2.461, 5.691, 5.203], [5.359, 5.774, 11.421], [8.666, 0.412, 7.313], [9.473, 3.104, 12.35], [1.766, 6.825, 7.449], [0.936, 10.058, 9.016], [6.324, 6.992, 7.388], [8.513, 7.062, 10.664], [2.586, 4.805, 10.899], [6.371, 1.542, 8.183], [6.106, 6.777, 5.783], [8.305, 1.927, 12.151], [8.414, 3.063, 7.461], [5.112, 5.533, 5.38], [2.143, 9.541, 9.98], [1.471, 6.856, 5.84], [6.08, 8.724, 9.696], [10.194, 9.054, 9.517], [4.819, 0.511, 5.039], [9.835, 3.0, 13.895], [8.879, 8.308, 6.72], [8.096, 4.557, 9.714], [3.632, 4.993, 7.426], [3.628, 3.132, 5.393], [2.52, 7.848, 12.094], [0.023, 2.626, 11.216], [9.502, 8.407, 10.862], [0.703, 7.614, 17.143], [1.202, 9.896, 5.786], [1.726, 8.403, 5.306], [8.178, 5.48, 11.054], [1.096, 9.805, 7.39], [4.09, 7.516, 8.469], [7.354, 10.024, 5.307], [9.201, 4.703, 12.04], [2.546, 5.897, 9.725], [0.74, 2.751, 9.774], [10.402, 6.494, 5.573], [4.177, 9.379, 24.527], [9.434, 9.374, 24.539], [5.324, 0.626, 24.961], [8.407, 9.389, 20.872], [7.424, 2.153, 19.452], [0.398, 2.374, 23.142], [9.763, 8.685, 14.707], [5.649, 5.878, 23.142], [5.32, 4.129, 24.956], [6.906, 7.504, 21.34], [4.173, 5.876, 24.526], [8.18, 2.374, 22.956], [3.152, 9.328, 20.744], [1.515, 0.626, 23.424], [6.225, 8.593, 17.228], [2.439, 5.774, 20.803], [10.144, 2.379, 19.424], [8.377, 6.006, 20.743], [0.401, 9.376, 23.144], [8.175, 5.878, 22.955], [1.812, 0.654, 21.238], [4.458, 9.653, 19.047], [6.82, 4.396, 21.343], [1.51, 7.625, 23.42], [8.718, 2.277, 20.912], [5.814, 0.704, 19.715], [9.524, 7.703, 20.971], [2.884, 0.631, 24.9], [0.661, 0.6, 19.492], [0.077, 7.621, 24.954], [6.586, 3.811, 18.7], [5.32, 7.627, 24.958], [7.159, 9.598, 19.322], [8.363, 10.489, 16.54], [8.138, 0.627, 24.918], [5.461, 6.01, 20.879], [4.174, 2.376, 24.529], [7.081, 0.588, 21.377], [2.923, 5.873, 22.938], [6.512, 6.262, 14.974], [1.511, 4.124, 23.422], [2.929, 9.387, 22.939], [1.152, 6.898, 14.195], [5.655, 9.379, 23.147], [3.227, 2.424, 20.682], [4.024, 7.378, 20.696], [2.88, 4.128, 24.895], [9.432, 2.372, 24.539], [0.395, 5.873, 23.139], [3.389, 7.858, 17.482], [8.135, 7.627, 24.912], [6.765, 4.127, 23.438], [0.077, 4.123, 24.957], [9.558, 9.311, 18.892], [2.927, 2.374, 22.938], [2.229, 1.94, 19.02], [2.881, 7.628, 24.89], [9.656, 0.458, 20.981], [0.383, 7.647, 19.268], [9.375, 4.264, 20.728], [9.429, 5.872, 24.538], [8.703, 7.754, 16.827], [8.134, 4.126, 24.912], [8.184, 9.384, 22.956], [10.147, 4.322, 18.713], [0.081, 0.623, 24.959], [9.357, 6.228, 18.988], [6.769, 0.628, 23.442], [1.594, 7.62, 21.237], [5.654, 2.376, 23.148], [6.764, 7.627, 23.439], [8.385, 4.036, 17.808], [4.933, 2.533, 19.438], [1.701, 9.299, 19.356], [0.012, 7.747, 11.945], [4.995, 1.854, 16.462], [3.614, 0.242, 16.619], [5.429, 1.619, 14.839], [5.015, 6.939, 14.406], [0.682, 3.533, 17.101], [0.124, 0.421, 13.799], [6.639, 5.776, 19.291], [3.406, 2.804, 16.745], [1.678, 2.069, 16.822], [1.294, 5.748, 19.19], [1.763, 3.952, 21.326], [8.147, 4.055, 15.235], [4.286, 0.606, 21.054], [5.944, 0.739, 17.548], [8.007, 9.18, 17.566], [5.906, 3.421, 16.877], [0.718, 0.654, 17.415], [9.57, 5.726, 15.488], [4.652, 8.54, 15.244], [4.077, 4.625, 20.503], [4.44, 9.154, 17.167], [3.814, 5.815, 14.853], [1.557, 1.741, 15.123], [5.099, 6.954, 12.527], [10.396, 7.293, 15.554]]}, "structure_after_r2SCAN": {"cell_angstrom": [10.5, 10.5, 30.0], "elements": "O O O Si O Si O Si O O O Si Si O Si O Si O O Si O O O Si Si O O O Si Si O Si O Si O Si O Si O Si O O Si O Si O O O O Si O O O O O O O O O O Si O Si O Si O O O O O Si O Hf Hf O Hf O O O O O O Hf O Hf Hf O Hf O Hf O O O O O Hf Hf Hf O O Hf O Hf O O O O Hf Hf O O O Hf O O O Hf O O Hf O O O Hf O O O O O O Hf O Hf O O O Hf O O Hf O O Hf O O O O W O O W O Pb O O W O O Pb O O W O O O O O W O O O W", "tags": "1110100110100011111010010000001110010101011001001011010100111100100011102221121221221211112211121112121211212121221211222122212121112122121212211111111111111111111111111111", "positions_angstrom": [[1.597, 5.318, 11.971], [2.224, 3.313, 10.158], [4.561, 0.344, 9.597], [3.048, 6.274, 8.271], [5.706, 6.16, 9.843], [3.704, 4.766, 5.806], [3.866, 1.414, 7.316], [5.393, 9.893, 10.601], [1.757, 10.18, 12.443], [5.513, 8.206, 5.191], [6.806, 5.161, 11.854], [8.765, 9.824, 6.124], [5.03, 0.634, 8.133], [2.208, 0.648, 5.367], [2.658, 9.342, 11.453], [6.566, 0.252, 11.263], [5.641, 7.407, 8.811], [8.899, 9.755, 11.484], [8.457, 1.331, 9.652], [8.962, 6.721, 6.315], [4.152, 4.688, 11.422], [8.94, 5.704, 7.594], [10.147, 10.12, 5.279], [1.436, 6.885, 12.421], [7.987, 1.631, 8.11], [7.657, 6.452, 5.344], [0.04, 3.918, 8.752], [5.44, 9.821, 7.241], [5.764, 9.775, 5.634], [8.961, 4.293, 8.391], [4.274, 9.533, 11.674], [8.105, 0.677, 11.106], [0.769, 1.211, 9.138], [3.611, 1.467, 5.716], [2.461, 5.691, 5.203], [5.382, 5.734, 11.366], [8.666, 0.412, 7.313], [9.529, 3.066, 12.347], [1.766, 6.825, 7.449], [0.95, 10.059, 8.998], [6.324, 6.992, 7.388], [8.549, 7.033, 10.695], [2.624, 4.724, 10.848], [6.371, 1.542, 8.183], [6.106, 6.777, 5.783], [8.375, 1.88, 12.159], [8.414, 3.063, 7.461], [5.112, 5.533, 5.38], [2.228, 9.616, 9.886], [1.471, 6.856, 5.84], [6.089, 8.701, 9.699], [10.272, 9.0, 9.542], [4.819, 0.511, 5.039], [9.929, 2.962, 13.882], [8.879, 8.308, 6.72], [8.117, 4.539, 9.726], [3.632, 4.993, 7.426], [3.628, 3.132, 5.393], [2.597, 7.726, 11.717], [0.066, 2.623, 11.198], [9.57, 8.356, 10.883], [1.189, 7.457, 17.02], [1.202, 9.896, 5.786], [1.726, 8.403, 5.306], [8.205, 5.45, 11.071], [1.096, 9.805, 7.39], [4.09, 7.516, 8.469], [7.354, 10.024, 5.307], [9.208, 4.662, 12.069], [2.544, 5.828, 9.694], [0.75, 2.738, 9.74], [10.402, 6.494, 5.573], [4.794, 9.147, 24.39], [10.051, 9.142, 24.402], [5.941, 0.394, 24.824], [8.956, 9.142, 20.713], [7.955, 1.908, 19.302], [1.015, 2.142, 23.005], [10.188, 8.62, 14.67], [6.267, 5.646, 23.005], [5.937, 3.896, 24.819], [7.507, 7.297, 21.218], [4.79, 5.643, 24.389], [8.797, 2.142, 22.819], [3.693, 9.111, 20.615], [2.132, 0.394, 23.287], [6.647, 8.428, 17.07], [3.023, 5.552, 20.634], [10.66, 2.137, 19.254], [8.973, 5.769, 20.602], [1.018, 9.143, 23.006], [8.792, 5.645, 22.818], [2.397, 0.437, 21.111], [4.924, 9.496, 18.909], [7.387, 4.15, 21.18], [2.127, 7.392, 23.283], [9.268, 2.017, 20.752], [6.345, 0.485, 19.587], [10.108, 7.469, 20.852], [3.501, 0.398, 24.762], [1.247, 0.415, 19.348], [0.694, 7.388, 24.817], [7.125, 3.618, 18.665], [5.937, 7.394, 24.82], [7.625, 9.344, 19.203], [8.839, 10.274, 16.483], [8.755, 0.394, 24.78], [6.039, 5.836, 20.762], [4.792, 2.143, 24.392], [7.669, 0.361, 21.233], [3.54, 5.64, 22.8], [7.161, 6.663, 14.514], [2.128, 3.892, 23.284], [3.546, 9.154, 22.802], [1.6, 6.923, 14.052], [6.272, 9.147, 23.01], [3.791, 2.196, 20.552], [4.603, 7.187, 20.539], [3.497, 3.895, 24.758], [10.049, 2.139, 24.401], [1.012, 5.641, 23.001], [3.826, 7.852, 17.23], [8.752, 7.394, 24.775], [7.382, 3.894, 23.301], [0.694, 3.891, 24.819], [10.004, 9.009, 18.759], [3.544, 2.141, 22.801], [2.788, 1.73, 18.908], [3.498, 7.396, 24.752], [10.226, 0.209, 20.814], [0.921, 7.421, 19.138], [9.937, 4.014, 20.57], [10.046, 5.64, 24.4], [9.141, 7.503, 16.696], [8.751, 3.893, 24.775], [8.801, 9.151, 22.819], [10.685, 4.071, 18.535], [0.698, 0.391, 24.822], [9.924, 5.989, 18.849], [7.386, 0.395, 23.304], [2.192, 7.382, 21.115], [6.271, 2.144, 23.011], [7.382, 7.395, 23.302], [8.894, 3.833, 17.707], [5.468, 2.31, 19.314], [2.201, 9.076, 19.262], [0.071, 7.66, 11.961], [5.45, 1.791, 16.35], [3.982, 0.258, 16.552], [5.918, 1.553, 14.736], [5.509, 7.11, 14.252], [1.214, 3.224, 16.964], [0.134, 0.302, 13.762], [7.233, 5.599, 19.194], [3.847, 2.739, 16.448], [2.207, 1.773, 16.579], [1.861, 5.532, 19.042], [2.37, 3.734, 21.19], [8.426, 4.188, 15.131], [4.871, 0.378, 20.957], [6.332, 0.539, 17.384], [8.45, 8.93, 17.451], [6.385, 3.299, 16.846], [1.264, 0.394, 17.282], [10.117, 5.592, 15.314], [5.113, 8.734, 15.054], [4.681, 4.449, 20.307], [4.897, 9.138, 17.002], [4.6, 5.904, 15.035], [1.896, 1.495, 14.906], [5.142, 6.965, 12.419], [10.858, 7.195, 15.446]]}, "run_times": ["melt and quench of 2 cells with the learned potential PET-MAD, 64 runs (172 atoms): 2,232 to 5,396 s each on 4 vCPUs (AMD EPYC, Intel Xeon).", "r²SCAN relaxation, 128 runs (172 atoms): 120 to 1,000 s each on 16 vCPUs (AMD EPYC, Intel Xeon).", "HSE06 single point, 4 runs (172 atoms): 479 to 562 s each on 16 vCPUs (AMD EPYC)."]}